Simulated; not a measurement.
{"formula": "Cs3Bi(PO4)2", "space_group": "P-3m1", "property": "lattice thermal conductivity", "of": {"temperature_K": 300}, "method": {"name": "harmonic phonons by finite displacements in r²SCAN", "program": "Our DFT code for the forces and phonopy 4.13 for the interpolation, with our own scripts for the force constants and sums", "known_error": "In our tests of r²SCAN, 11 of 136 crystals with a measured structure had an imaginary mode, and in 7 crystals whose lowest mode was at 20i to 73i cm⁻¹, VASP's lay within 9 cm⁻¹ of it."}, "notes": ["The vibrations are calculated without spin–orbit coupling, which can shift them with such heavy atoms.", "The remaining notes are on the crystal's structure and ground state.", "With spin–orbit coupling a gap in r²SCAN is usually too narrow, so it needn't be nearer the real one than the gap without."], "caution": "Some of these results are doubtful; see the notes after them.", "values": {"conductivity_W_per_m_K": null}, "structure": {"cell": {"a": 5.862, "c": 8.64}, "sites": [["Cs", "1a", 0, 0, 0], ["Cs", "2d", "1/3", "2/3", 0.2316], ["Bi", "1b", 0, 0, 0.5], ["P", "2d", "1/3", "2/3", 0.7167], ["O", "2d", "1/3", "2/3", 0.893], ["O", "6i", 0.1888, 0.8112, 0.6571]], "relaxed_in": "r²SCAN", "starting_structure": "a calculated one, made by putting other elements into a structure from the Materials Project or the Crystallography Open Database and relaxing it with the learned potential PET-OMat"}, "ground_state": {"method": "r²SCAN", "program": "our DFT code", "energy_above_hull_meV_per_atom": 17, "magnetic_order": "none"}, "notes_on_the_results": {"notes": ["No conductivity was calculated, since the Boltzmann equation needs every phonon to be real.", "There are imaginary modes at 3 of the 4 wavevectors that were calculated. The lowest calculated mode is 33i cm⁻¹ at A. It has 69% of its kinetic energy on O and 30% on Cs. O moves furthest. So the crystal would distort at 0 K, unless zero-point motion prevents it. Heat can make such a structure stable, which harmonic phonons can't show.", "The remaining notes are on the crystal's structure and ground state.", "The crystal lies 17 meV per atom above another structure of this formula, one built by analogy with a form of Cs₃GdP₂O₈, in space group P2_1.", "Without spin–orbit coupling, a wide gap in r²SCAN of an oxide of Bi is typically within about 10% of the measured edge of absorption."]}, "run_times": {"this_property": ["Our DFT code, r²SCAN single point, 15 runs (14 atoms, 4×4×4 k-mesh): 11 to 58 s each on 4 vCPUs (Intel Xeon), summing to 7.0 min.", "Our DFT code, r²SCAN single point, 34 runs (28 atoms, 32 k-points): 11 to 30 s each on 16 vCPUs (Intel Xeon), summing to 10 min.", "Our DFT code, r²SCAN DFPT permittivity and Born charges with their ground state (14 atoms, 36 k-points, further k-points of its own for the field's response): 14 s on 16 vCPUs (Intel Xeon).", "phonopy, phonon spectrum and thermal properties from given force constants (14 atoms): 3 s on 4 vCPUs (AMD EPYC).", "phonopy, phonon density of states from given force constants (14 atoms): 2 s on 4 vCPUs (AMD EPYC).", "Together these used 3.3 vCPU-hours."]}}